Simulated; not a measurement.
{"formula": "CaBi2O4", "space_group": "C2/m", "property": "dielectric response", "method": {"name": "r²SCAN perturbation theory, at 0 K", "program": "dft", "known_error": "In our tests of r²SCAN on salts of Pb or Bi, without spin–orbit coupling, the static permittivity was typically 17% from the measured one and up to 68% (12 crystals), and no electronic permittivity under 10 was compared with a measurement."}, "notes": ["The indices and the reflectance, at normal incidence, hold well below the gap and above the vibrations, and the polarisability is by Clausius and Mossotti's relation. A single permittivity is a mean over directions, and the single index and the reflectance follow from the mean electronic permittivity. The principal indices are listed lowest first, and the birefringence is their spread.", "Tensors have x along a and y in the plane of a and b, and a Born tensor is that of the atom at its site's listed position, with a row for each direction of the field. An element's sites are numbered in the structure's order.", "The listed frequencies are harmonic, at Γ and transverse, with each degenerate set given once. Stability away from Γ wasn't calculated."], "caution": "Some of these results are doubtful; see the notes after them.", "values": {"static_permittivity": 26.1, "electronic_permittivity": 4.58, "ionic_permittivity": 21.5, "refractive_index": 2.14, "principal_refractive_indices": [1.913, 2.221, 2.268], "birefringence": 0.355, "reflectance_below_the_gap": 0.132, "electronic_polarisability_Å3_per_formula_unit": 15.8, "static_permittivity_tensor": [[16.9, 0, -15.6], [0, 28.0, 0], [-15.6, 0, 33.5]], "electronic_permittivity_tensor": [[3.87, 0, -0.47], [0, 5.14, 0], [-0.47, 0, 4.73]], "born_charges_e": [{"site": "Ca", "mean": 2.46, "tensor": [[3.38, 0, 0.47], [0, 2.32, 0], [0.5, 0, 1.69]]}, {"site": "Bi", "mean": 3.79, "tensor": [[2.11, 0, -1.08], [0, 4.84, 0], [-0.94, 0, 4.42]]}, {"site": "O1", "mean": -2.59, "tensor": [[-1.77, 0, 0.38], [0, -3.47, 0], [0.84, 0, -2.55]]}, {"site": "O2", "mean": -2.43, "tensor": [[-2.03, 0, 0.47], [0, -2.53, 0], [-0.15, 0, -2.72]]}], "infrared_active_frequencies_cm-1": [99, 115, 248, 254, 284, 329, 379, 400, 517], "permittivity_that_each_adds": [10.0, 2.97, 2.12, 4.35, 0.1, 1.25, 0.28, 0.27, 0.17], "other_optical_frequencies_cm-1": [62, 100, 130, 288, 331, 398, 403, 443, 478], "highest_polar_longitudinal_frequency_cm-1": 576}, "structure": {"cell": {"a": 11.241, "b": 3.519, "c": 6.653, "beta": 112.82}, "sites": [["Ca", "2a", 0, 0, 0], ["Bi", "4i", 0.2131, 0, 0.7294], ["O", "4i", 0.1831, 0, 0.3236], ["O", "4i", 0.368, 0, 0.0434]], "relaxed_in": "r²SCAN", "starting_structure": "a calculated one from the Alexandria database"}, "ground_state": {"method": "r²SCAN", "program": "dft", "energy_above_hull_meV_per_atom": 27, "magnetic_order": "none"}, "notes_on_the_results": {"notes": ["The k-mesh may be coarse for the vibrations. It wasn't refined further, since a small error in their forces would change the static permittivity by under 4%.", "Of the 21.5 that the ions add to the mean permittivity, 10.0 comes from the vibration at 99 cm⁻¹ (kinetic energy 46% O, 36% Ca and 18% Bi), 4.35 from that at 254 cm⁻¹ (65% O and 34% Ca) and 2.97 from that at 115 cm⁻¹ (57% Ca, 26% O and 17% Bi). The polar vibrations' mean frequency, weighted by what each adds and taken over inverse squares, is 126 cm⁻¹.", "The lowest optical vibration's kinetic energy is 98% Bi, and the highest one's 95% O.", "The structure's symmetry forbids piezoelectricity.", "The remaining notes are on the crystal's structure and ground state.", "The crystal lies 27 meV per atom above another structure of this formula, one from the Materials Project in space group C2/c.", "Without spin–orbit coupling, a wide gap in r²SCAN of an oxide of Bi is typically within about 10% of the measured edge of absorption."]}, "run_times": {"this_property": ["r²SCAN DFPT Γ-point phonons, permittivity and Born charges with their ground state (7 atoms, 120 k-points, further k-points of its own for the field's response): 20 s on 16 vCPUs (AMD EPYC)."]}}